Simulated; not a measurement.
{"step": "WO2Cl2* + H* → WO2Cl* + HCl*", "covered_by": "H*, 9 in the cell, or 7.2 a nm²", "face": "tetragonal WSi₂(112)", "about": "Part of a network of reactions for the thermal atomic layer deposition of WSi2 on itself. The slab was cut from the crystal at rev-vdW-DF2's lattice (a = 3.226, c = 7.858 Å), and is 8.4 Å thick, with its lowest 57% of atoms held and Si outermost. In rev-vdW-DF2 it had the lowest surface energy of 19 endings of 9 low-index faces that aren't polar, each in its smallest cell, at chemical potentials midway between those of the film's equilibria with its two neighbouring solids. In rev-vdW-DF2's tests of this slab with Cl, CO and an adatom, a finer k-mesh than the energies' moved an energy of adsorption by up to 0.005 eV (0.3%), a wider cell (where the site was the same) by 0.04 eV (2.4%), and more held layers by 0.09 eV (5.5%), where the percentages are of those energies' mean size. Its outer atoms shift off their symmetric places, in patterns that lie within 0.02 eV a cell of one another. The film is taken to be this form of the crystal, though it may grow in another, or be amorphous.", "method": "Plane-wave PAW DFT in our DFT code. rev-vdW-DF2 made the structures and vibrations, from starts that learned potentials proposed, and r²SCAN+rVV10, optB88-vdW and RPBE are single points on those structures. optB88-vdW is close kin to rev-vdW-DF2, so their agreement shows little. RPBE has no dispersion, so it binds large fragments too weakly, to the slab and to each other. A star marks what is adsorbed. Energies are electronic, with no zero-point energy unless they say so. PET-MAD ran with D3 dispersion. The slab is W24Si60, with its lowest 48 atoms held, in a cell of 1.24 nm² by 25 Å, with a dipole correction. Its k-mesh is 2×2 shifted for structures and 3×3 for energies, which are extrapolated from a Gaussian smearing of 0.2 eV. Each energy had a search for lower electronic states. rev-vdW-DF2's also tested for a magnet, and the other methods have spin only where it found one. In a bond or a structure the slab's atoms are marked (s) and the layer's (l), and z is from the slab's highest atom under the layer alone. Atoms count as bonded within 1.22 times the sum of their covalent radii plus 0.1 Å, and hollows of different stacking aren't told apart. Wavenumbers are with the slab held still, so by the reduced mass the stretch of a bond to one of its atoms is too low, by up to about half where that atom is much the lighter. The layer is held still too, so the stretch of a heavy atom's bond to one of its light atoms can be several times too low. The layer's copies are spectators, and whatever the equation names is added to them. Every structure has that same count, which stay whole on the slab but are arranged anew, and its energy is taken against the layer alone, as its own search arranged it, which needn't be the lowest way. What is added can squeeze the spectators into the rest of a small cell, which can cost more than on a wide face at this coverage. Only a metal atom that is added, bare or in a complex, may bond to spectators, and not if one of its ligands is their like. Any other bond to one counts as another species, and so as another step. Whether such a layer would form, or last at a process's temperature, isn't tested here. Each reactant and product is at its lowest found, in a cell of its own with the whole layer. But WO2Cl2* was sought by landing the free molecule, so a lower form may lie behind a barrier. A path may pass through such a form, and the values still count from the given one.", "the_layer_alone_in_rev-vdW-DF2": {"copies_by_their_bonds": {"H to 1 Si": 6, "H to 1 W": 3}}, "search": "The learned potential PET-MAD began 18 scans and 40 guesses with the bonds half made, tried tops in 112 further arrangements of the spectators, and refined the lowest. DFT tried 2 of its lowest paths, and a lower one may exist. Moves between sites, of the spectators too, are taken to be faster than the step.", "known_errors": ["Against 15 barriers of small molecules on Ru, Rh, Ir and NiAl, derived from measurements (three are those of functionals that match molecular beams, one of them RPBE), the mean absolute error was 0.41 eV (46% of the mean size) in rev-vdW-DF2, 0.50 (55%) in r²SCAN+rVV10, 0.35 (39%) in optB88-vdW and 0.16 (18%) in RPBE. On average rev-vdW-DF2 put the 7 from the gas 0.56 eV (77%) too low, the 5 splittings on the surface 0.29 eV (31%) too low and the 3 recombinations 0.28 eV (22%) too high. In rev-vdW-DF2, 29 differences between them of over 0.2 eV (0.87 on average) were 58% off, and 86% had the right sign. So rev-vdW-DF2 missed our pass mark (0.2 eV and 25%, with differences under 50% off and 85% right in sign). RPBE met it. Trends between faces are barely tested. No measured case had a halogen, a precursor or a large ligand, or was on Mo or a silicide.", "In all 26 whole reactions that were checked against tabulated enthalpies (of metal halides, carbonyls and RuO₄), all four methods put the way from the gaseous precursor to the film too far uphill, by a mean 1.6 to 1.9 eV a molecule (47% to 57% of the mean size). Their spread doesn't show this error, and how it's shared among the steps is unknown.", "That check is of clean faces. Among spectators only two values were checked, water's binding among O on Ru and CO's barrier to burning among O on Rh (with 0.44 of a layer, against the measured 0.5), and the mean absolute error was 0.18 eV (20% of the mean size) in rev-vdW-DF2, 0.33 (37%) in r²SCAN+rVV10, 0.18 (21%) in optB88-vdW and 0.27 (30%) in RPBE. These are too few for a pass.", "A lower arrangement may exist. A fragment that is no step's reactant has seldom had such a start.", "Of 161 random states and tops on covered faces, a search twice as long from another seed found one lower by over 0.1 eV for 29 (18%), by 1.12 eV at most, and only a higher one for 25. It found one for 1 of the 2 that had none.", "In 14 random cases with no spin in the narrower cells, VASP's r²SCAN+rVV10 gave the saddles' heights over their two ends within 0.008 eV of this program's on average (1.0% of their mean size), and 0.04 eV at worst."], "outcome": "The top is a saddle that was converged on DFT's forces, with a negative curvature along its mode. DFT relaxations from its two sides gave the structures before and after it. Those could stop at 0.05 eV/Å, so either may be a shelf and no true minimum.", "top_above_the_reactants_eV": {"covered": {"rev-vdW-DF2": 1.71, "r²SCAN+rVV10": 1.83, "optB88-vdW": 1.76, "RPBE": 1.69, "range": "0.14 eV, 8% of their mean size (0.12 eV without RPBE)"}, "clean": {"rev-vdW-DF2": 1.83, "r²SCAN+rVV10": 1.98, "optB88-vdW": 1.9, "RPBE": 1.88}}, "rise_of_the_top_from_the_clean_face_eV": {"rev-vdW-DF2": 0.35, "r²SCAN+rVV10": 0.28, "optB88-vdW": 0.47, "RPBE": 0.53, "range": "0.25 eV, 61% of their mean size (0.19 eV without RPBE)", "signs": "agree"}, "rates": {"about": "By transition-state theory, at kT/h over the highest in free energy of the top and the two sides, with no tunnelling, diffusion or count of equivalent paths. Where two fragments meet, a constant is per site, and is to be multiplied by both coverages. The adsorbate's atoms vibrate harmonically on a rigid slab, with imaginary modes and those under 50 cm⁻¹ raised to that, which understates the entropy of what is loosely bound. They leave out the layer's own vibrations and the entropy of its arrangements. The products apart have no energy here, so no rise to them is counted.", "°C": [200, 300, 400], "forward": {"rev-vdW-DF2_zero_point_change_to_the_top_eV": -0.13, "rev-vdW-DF2_prefactor_over_the_top_at_300_°C_per_s": "1.8e+13", "log10_rate_constant_per_s": {"rev-vdW-DF2": [-3.7, -0.7, 1.5], "r²SCAN+rVV10": [-4.9, -1.7, 0.6], "optB88-vdW": [-4.2, -1.0, 1.2], "RPBE": [-3.5, -0.5, 1.6], "range": [1.4, 1.2, 1.0], "range_without_RPBE": [1.2, 1.0, 0.9]}}}, "in_rev-vdW-DF2": {"apart": {"WO2Cl2*": "W to 3 Si and 1 W; O to 1 Si (×2)", "H*": "H to 1 Si"}, "along_the_path": {"before": {"eV_against_the_top_on_the_structures_mesh": -0.87, "parting_W1–Cl2_Å": 2.35, "forming_Cl2–H6_Å": 2.61, "bonded": "W to 3 Si and 1 W; O to 1 Si (×2); H to 1 Si and 1 W"}, "top": {"eV_against_the_top_on_the_structures_mesh": 0.0, "parting_W1–Cl2_Å": 3.29, "forming_Cl2–H6_Å": 1.73, "bonded": "W to 3 Si and 1 W; O to 1 Si (×2); H to 1 Si and 1 W"}, "after": {"eV_against_the_top_on_the_structures_mesh": -0.6, "parting_W1–Cl2_Å": 3.89, "forming_Cl2–H6_Å": 1.3, "bonded": "W to 3 Si and 1 W; O to 1 Si (×2)"}}, "at_the_top": {"bonds_to_the_slab_Å": {"W1–Si(s)": [2.55, 2.74, 2.76], "W1–W(s)": [2.58], "O4–Si(s)": [1.67], "O5–Si(s)": [1.71], "H6–Si(s)": [1.85], "H6–W(s)": [2.1]}, "own_bonds_Å": {"W1–Cl3": 2.34, "W1–O4": 1.97, "W1–O5": 1.88}, "bader_charge_e": -2.09, "bader_charges_e": {"W1": 1.56, "Cl2": -0.52, "Cl3": -0.5, "O4": -1.35, "O5": -1.28, "H6": -0.01}, "work_function_eV": {"the_layer_alone": 4.82, "with_it": 5.39}, "wavenumbers_cm-1": "866i 66 72 83 108 128 131 147 171 232 273 323 523 554 578 642 665 848", "to_the_nearest_spectators_Å": ["H6–H(l) 1.81", "O5–H(l) 2.59", "Cl3–H(l) 2.93"], "structure_Å": "W1 0.00 0.00 1.11; Cl2 2.12 -2.36 2.00; Cl3 -1.45 1.14 2.55; O4 -1.00 -1.65 1.49; O5 1.68 0.73 1.53; H6 2.70 -2.96 0.48; W(s) 0.35 -0.58 -1.37; Si(s) -0.61 1.86 -0.52; Si(s) 2.36 0.78 -0.05; Si(s) -0.97 -2.31 -0.04; W(s) 3.53 -3.79 -1.26; Si(s) 2.72 -1.47 -0.61; H(l) 3.87 -4.34 0.37; H(l) 3.44 2.32 0.49; H(l) -3.07 2.35 0.43"}}, "doubts": ["Some of these results are doubtful; see the notes after them."], "notes_on_the_results": {"doubts": ["On PET-MAD 13 of 112 starts of WO2Cl2* on the clean face broke up, so it may split as it lands. Its state is only the lowest that stayed whole."]}, "run_times": ["a search for a fragment's layers with the learned potential PET-MAD (113 atoms): 2,451 s on 16 vCPUs (AMD EPYC).", "anneals by molecular dynamics, and relaxations with a learned potential, and not DFT (93 atoms): 118 s on one shared H100.", "relaxations with a learned potential, and not DFT (93 atoms): 2 s on one shared H100.", "rev-vdW-DF2 relaxation of a slab in our DFT code, 5 runs (93 atoms): 58 to 96 s each on 16 vCPUs (AMD EPYC, Intel Xeon).", "rev-vdW-DF2 single point on a slab in our DFT code, with a search for lower electronic states, 4 runs (93 to 99 atoms): 22 to 281 s each on 16 vCPUs (AMD EPYC).", "a search for a fragment's poses with the learned potential PET-MAD (89 atoms): 1,208 s on 16 vCPUs (AMD EPYC).", "a search for a step's saddles with the learned potential PET-MAD, 2 runs (90 to 99 atoms): 1,766 to 3,052 s each on 16 vCPUs (AMD EPYC, Intel Xeon).", "a search for a fragment's poses among spectators with the learned potential PET-MAD (98 atoms): 966 s on 16 vCPUs (Intel Xeon).", "rev-vdW-DF2 search for a saddle and its ends in our DFT code, with the learned potential PET-MAD choosing the steps (99 atoms): 563 s on 16 vCPUs (AMD EPYC).", "r²SCAN+rVV10 single point on a slab in our DFT code, with a search for lower electronic states, 2 runs (93 to 99 atoms): 100 to 146 s each on 16 vCPUs (AMD EPYC, Intel Xeon).", "optB88-vdW single point on a slab in our DFT code, with a search for lower electronic states, 2 runs (93 to 99 atoms): 29 to 111 s each on 16 vCPUs (AMD EPYC, Intel Xeon).", "RPBE single point on a slab in our DFT code, with a search for lower electronic states, 2 runs (93 to 99 atoms): 25 to 30 s each on 16 vCPUs (AMD EPYC).", "rev-vdW-DF2 force constants of an adsorbate by finite differences in our DFT code (99 atoms): 810 s on 16 vCPUs (Intel Xeon)."]}